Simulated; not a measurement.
{"formula": "KOsH2Br8", "space_group": "P-1", "property": "magnetic ordering temperature, exchange couplings and magnons", "method": {"name": "r²SCAN+rVV10 fit to collinear orders' energies, with a classical Monte Carlo", "program": "The DFT code and UppASD 6.0.2", "known_error": "On insulators in our tests, it came within a quarter of the measured ordering temperature for 8 of 17, and was mostly too high."}, "notes": ["The couplings are from the energies of collinear orders, with the relaxed crystal held. 14 runs were made, in cells of up to 24 atoms. The k-meshes have 30 to 36 points.", "The magnons are from linear spin-wave theory without anisotropy.", "The Curie–Weiss temperature is much rougher than an ordering temperature, and can have the wrong sign where couplings compete.", "A coupling's neighbours are the number of such pairs that an atom of its first site has, on average.", "With the same couplings, quantum spins S would have mean-field and Curie–Weiss temperatures (S + 1)/S times as large as these classical ones.", "The values leave out spin–orbit coupling.", "The remaining notes are on the crystal's structure and ground state.", "Without a U, the gap in r²SCAN+rVV10 of a compound with moments on an open d shell can be several times too narrow.", "With spin–orbit coupling a gap in r²SCAN+rVV10 is usually too narrow, so it needn't be nearer the real one than the gap without.", "The magnetic orders were compared without spin–orbit coupling, which is strong on Os, and can change which is lowest.", "r²SCAN+rVV10 can choose the wrong magnetic order, or give one to a crystal that really has none."], "structure": {"cell": {"a": 6.381, "b": 6.465, "c": 8.943, "alpha": 75.04, "beta": 81.82, "gamma": 78.23}, "sites": [["K", "1a", 0, 0, 0], ["Os", "1b", 0, 0, 0.5], ["H", "2i", 0.4332, 0.7236, 0.2764], ["Br", "2i", 0.1392, 0.2274, 0.2526], ["Br", "2i", 0.0988, 0.2433, 0.6387], ["Br", "2i", 0.3573, 0.7693, 0.5259], ["Br", "2i", 0.4864, 0.6984, 0.1171]], "relaxed_in": "r²SCAN+rVV10", "starting_structure": "a calculated one from the Alexandria database"}, "values": {"neel_temperature_K": 64, "mean_field_temperature_K": 118, "curie_weiss_temperature_K": -132, "model_keeps_the_order": true, "magnon_bandwidth_meV": 22, "fastest_magnon_speed_km_per_s": 16, "slowest_magnon_speed_km_per_s": 3.7, "mean_spins_with_what_they_induce_μB": {"Os": 3.0}, "chief_couplings": [{"pair": "Os–Os", "distance_Å": 6.38, "neighbours": 2, "spins": "opposed", "J_meV": -8.5}, {"pair": "Os–Os", "distance_Å": 6.47, "neighbours": 2, "spins": "opposed", "J_meV": -7.4}, {"pair": "Os–Os", "distance_Å": 8.1, "neighbours": 2, "spins": "parallel", "J_meV": -0.9}, {"pair": "Os–Os", "distance_Å": 8.94, "neighbours": 2, "spins": "opposed", "J_meV": -0.29}]}, "ground_state": {"method": "r²SCAN+rVV10", "program": "dft", "energy_above_hull_meV_per_atom": 21, "magnetic_order": "antiferromagnetic"}, "notes_on_the_results": {"notes": ["They are fitted to E = −Σ J e·e over pairs of unit vectors, so a positive J favours parallel spins. There are 4 couplings, out to 8.9 Å, which take in those of longer bonds. The fit misses the energies by 0.05 meV per spin, where those energies span 32 meV per spin.", "All of one atom's couplings add up to: Os +30.6 meV. In such a sum each counts as positive where it favours this order. In the model, parallel spins lie 32 meV per spin above this order, with the structure held.", "In the model this order is stable against every small turn, so no spiral, canting or other order lies lower."]}, "run_times": {"this_property": ["r²SCAN+rVV10 single point, 14 runs (24 atoms, spin-polarised): from 9 s (32 k-points) to 39 s (36 k-points) on 16 vCPUs, summing to 4.8 min.", "UppASD, classical Heisenberg Monte Carlo temperature scan with the model's ground state and spin waves (2 spins and 8 couplings per cell, supercells of some thousands of spins): 16 s on 16 vCPUs (Intel Xeon).", "Together these used 82 vCPU-minutes."]}}